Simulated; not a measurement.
{"formula": "PON3F2", "space_group": "P-1", "property": "band gap", "method": {"name": "HSE06, without phonons or spin–orbit coupling, but for the values that name the coupling", "program": "dft", "known_error": "In our tests on crystals of molecules or rare-gas atoms, HSE06's gap was 2 to 4.6 eV narrower than our G₀W₀'s and 3.8 narrower than one measured band gap, though 0.3 above one edge of absorption."}, "notes": ["Coordinates of k are in the reciprocal axes of the conventional cell."], "structure": {"cell": {"a": 5.431, "b": 5.567, "c": 12.426, "alpha": 97.84, "beta": 91.48, "gamma": 90.07}, "sites": [["P", "2i", 0.1707, 0.2269, 0.4229], ["P", "2i", 0.2429, 0.8845, 0.9008], ["O", "2i", 0.0936, 0.7685, 0.5605], ["O", "2i", 0.2495, 0.1168, 0.9704], ["N", "2i", 0.2395, 0.3084, 0.7099], ["N", "2i", 0.2469, 0.6332, 0.9567], ["N", "2i", 0.2546, 0.6469, 0.0567], ["N", "2i", 0.2616, 0.6363, 0.1461], ["N", "2i", 0.2852, 0.2841, 0.6215], ["N", "2i", 0.3622, 0.2587, 0.5286], ["F", "2i", 0.0202, 0.846, 0.8214], ["F", "2i", 0.2651, -0.0037, 0.3545], ["F", "2i", 0.2654, 0.4165, 0.355], ["F", "2i", 0.4497, 0.8441, 0.8184]], "relaxed_in": "r²SCAN+rVV10", "starting_structure": "a measured one from the Crystallography Open Database"}, "values": {"band_gap_eV": 6.38, "gap_type": "indirect", "valence_top_at": "zone-boundary point k = (0.5, 0, 0)", "conduction_bottom_at": "Γ", "least_direct_gap_eV": 6.41, "least_direct_gap_at": "Γ", "band_gap_with_spin_orbit_eV": 6.38}, "ground_state": {"method": "r²SCAN+rVV10", "program": "dft", "energy_above_hull_meV_per_atom": 321, "band_gap_eV": 5.27, "magnetic_order": "none"}, "notes_on_the_results": {"notes": ["Spin–orbit coupling doesn't change the gap in r²SCAN on this structure, and so is taken not to change HSE06's.", "The remaining notes are on the crystal's structure and ground state.", "Its volume ends 8% smaller than in the measured structure from which it began. The calculation leaves out thermal and zero-point expansion."]}, "run_times": {"this_property": ["HSE06 single point with band energies (28 atoms, 16 k-points, bands at 5 k-points): 18 s on 16 vCPUs (AMD EPYC).", "r²SCAN single point (28 atoms, 24 k-points): 23 s on 4 vCPUs (Intel Xeon).", "r²SCAN single point (28 atoms, 120 k-points): 13 s on 16 vCPUs (Intel Xeon).", "r²SCAN single point with band energies, 2 runs (28 atoms, 24 k-points): 5 s (bands at 23 k-points) and 10 s (bands at 106 k-points) on 16 vCPUs (AMD EPYC).", "r²SCAN+SOC single point with band energies (28 atoms, 24 k-points, with a search for the band edges over many further k-points): 36 s on 16 vCPUs (Intel Xeon).", "Together these used 23 vCPU-minutes.", "Of these, the runs added for a study of the band edges with spin–orbit coupling (methods run: r²SCAN, r²SCAN+SOC) used 19 vCPU-minutes.", "A calculation may also rest on runs that weren't added for it."]}}